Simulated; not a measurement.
{"formula": "P4S3", "space_group": "Pnma", "property": "refractive index and optical absorption", "method": {"name": "r²SCAN+rVV10 by independent particles, moved to HSE06's gap, without excitons, local fields, phonons or spin–orbit coupling", "program": "dft", "known_error": "In our tests on three crystals of molecules or rare-gas atoms the refractive index was 6 to 9% too high, partly because their relaxed cells are denser than the measured ones."}, "notes": ["Local fields, which are strong in a molecule or a molecular ion, would lower the index most along its bonds, and can halve the birefringence.", "The onsets rest on HSE06's gap, which is too narrow in such crystals, and leave out excitons, which lower a real edge and so take back much of that error, or reverse it. In our two tests, that gap lay 0.3 and 0.4 eV above the measured edge of absorption.", "Coordinates of k are in the reciprocal axes of the conventional cell.", "The remaining notes are on the crystal's structure and ground state.", "In a crystal of molecules, the gap in r²SCAN+rVV10 was typically 35 to 45% narrower than by G₀W₀ in our tests."], "structure": {"cell": {"a": 10.842, "b": 9.792, "c": 6.415}, "sites": [["P", "4c", 0.0825, 0.25, 0.1072], ["P", "4c", 0.3314, 0.25, 0.6827], ["P", "8d", 0.0681, 0.635, 0.7313], ["S", "4c", 0.5254, 0.25, 0.7058], ["S", "8d", 0.1912, 0.5854, 0.9731]], "relaxed_in": "r²SCAN+rVV10", "starting_structure": "a calculated one from the Materials Project"}, "values": {"refractive_index_at_long_wavelengths": 2.4, "electronic_permittivity": 5.75, "refractive_index_at_589_nm": 2.52, "refractive_index_at_589_nm_by_polarisation": {"along a": 2.52, "along b": 2.46, "along c": 2.58}, "birefringence_at_long_wavelengths": 0.107, "birefringence_at_589_nm": 0.119, "abbe_number": 15, "onset_of_direct_absorption_at_1_per_μm_eV": 3.32, "onset_above_band_gap_eV": 0.08, "onset_of_direct_absorption_at_10_per_μm_eV": 4.32, "direct_absorption_at_589_nm_per_μm": 0, "efficiency_of_an_ideal_solar_cell_0.5_μm_thick_by_direct_absorption_percent": 2.1}, "ground_state": {"method": "r²SCAN+rVV10", "program": "dft", "energy_above_hull_meV_per_atom": 4, "magnetic_order": "none"}, "notes_on_the_results": {"notes": ["Every transition is moved up by 0.69 eV, which makes the least direct gap 3.28 eV, as in HSE06. The band gap in HSE06 is 3.24 eV, and without phonons nothing is absorbed between the two.", "The transition across r²SCAN+rVV10's least direct gap, at the zone-boundary point k = (0.5, 0, 0.5), is forbidden or nearly so: its Kane energy 2|p|²/m is under 0.01 eV. The first transition at that point whose mean Kane energy is 1 eV or more lies 1.12 eV higher.", "Some polarisation reaches 1 per μm at 3.29 eV, and at 3.43 eV all of them do, a spread of 0.14 eV. By axis, it is first reached at 3.36 eV along a, 3.29 eV along b and 3.43 eV along c.", "Up to 10 eV, the mean ε₂, smoothed by 0.1 eV, has peaks of 9.8 at 5.5 eV, 8.8 at 6.8 eV and 7.9 at 8.0 eV."]}, "run_times": {"this_property": ["HSE06 single point with band energies (28 atoms, 16 k-points, bands at 1 k-point): 44 s on 32 vCPUs (Intel Xeon).", "r²SCAN+rVV10 single point with independent-particle optics (28 atoms, 24 k-points, 12-point k-mesh for the optics, 201 bands, k·p interpolation between the k-points): 1.7 min on 4 vCPUs (AMD EPYC).", "r²SCAN+rVV10 single point with independent-particle optics (28 atoms, 24 k-points, 1 k-point for the optics, 55 empty bands): 18 s on 16 vCPUs (AMD EPYC).", "Together these used 35 vCPU-minutes."]}}